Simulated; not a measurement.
{"material": "amorphous C₃₈Si₃₇H₂₅ at 1.793 g/cm³", "nominal_atomic_percent": {"C": 38.0, "H": 25.0, "Si": 37.0}, "how_its_cells_were_made": "Learned potentials (NEPs) cooled 6 melts of about 120 atoms (starting temperature 3200 to 3600 K) at 7 to 7.9 K/ps, at the stated density. Of several coolings of each, the amorphous one of lowest energy was annealed by the learned potential PET-MAD. The amorphous ones were 6 from the NEP fitted to PBEsol. VASP, in r²SCAN+rVV10 without spin, then relaxed each glass's atoms at 0 K. Springs hindered gas molecules from forming while it was hot. The density is an input. So fast a quench leaves far more dangling bonds than a real film has, and the composition may really crystallise or unmix.", "cell": "Number 4 of 6. One cell's values scatter about the glass's.", "atoms_in_the_cell": {"C": 46, "H": 30, "Si": 45}, "structure": {"method": "A learned potential's quench, last relaxed in r²SCAN+rVV10 by our DFT code.", "cubic_cell_side_angstrom": 11.959, "positions_angstrom": {"C": [[8.71, 4.12, 10.61], [1.02, 3.71, 6.6], [6.36, 10.37, 2.45], [0.15, 3.77, 3.33], [1.58, 1.95, 0.94], [9.1, 1.34, 0.31], [3.82, 0.26, 2.83], [9.1, 11.65, 3.11], [9.58, 7.25, 10.93], [11.85, 7.83, 5.83], [0.73, 11.81, 11.17], [3.14, 3.37, 10.73], [1.3, 6.87, 3.32], [11.24, 2.49, 10.51], [2.22, 9.28, 4.52], [6.71, 1.41, 2.23], [0.37, 0.95, 8.0], [2.33, 7.62, 2.27], [11.14, 9.11, 3.28], [11.76, 10.96, 5.05], [3.61, 0.28, 11.77], [10.96, 1.59, 5.32], [10.56, 4.55, 0.7], [10.42, 10.36, 0.56], [10.28, 4.24, 5.83], [1.83, 4.99, 1.19], [1.37, 10.63, 1.85], [11.15, 4.91, 8.78], [9.54, 2.43, 8.05], [2.83, 9.39, 11.73], [11.23, 6.66, 6.15], [7.76, 5.74, 1.04], [11.82, 7.54, 0.83], [10.04, 6.14, 3.26], [4.85, 6.04, 1.66], [7.22, 4.23, 1.2], [1.84, 2.99, 9.97], [8.7, 8.56, 1.59], [9.32, 2.92, 2.82], [5.66, 5.03, 11.21], [6.28, 1.99, 11.09], [7.48, 11.08, 11.86], [4.34, 2.88, 1.24], [5.98, 8.32, 11.79], [11.41, 0.75, 2.32], [3.29, 6.62, 11.15]], "H": [[4.53, 7.85, 4.01], [6.58, 8.44, 10.87], [3.29, 0.3, 3.79], [0.9, 0.19, 8.58], [4.42, 8.64, 9.55], [1.95, 4.17, 6.22], [1.66, 0.82, 5.71], [8.64, 7.54, 10.43], [2.57, 9.91, 5.34], [10.33, 7.08, 10.15], [7.38, 6.98, 3.51], [0.05, 11.39, 10.42], [6.52, 1.58, 10.1], [4.03, 5.24, 8.87], [6.74, 0.04, 4.63], [6.92, 10.96, 10.92], [6.87, 3.7, 3.85], [1.67, 1.66, 3.58], [2.3, 6.84, 10.73], [3.44, 9.81, 0.59], [9.71, 11.58, 10.12], [9.49, 9.3, 5.66], [4.84, 2.48, 3.94], [2.77, 4.53, 3.73], [2.94, 1.94, 7.63], [5.01, 6.28, 2.71], [2.65, 10.95, 9.4], [2.49, 6.8, 5.92], [8.38, 6.27, 5.52], [8.25, 2.24, 5.6]], "Si": [[3.11, 6.36, 1.06], [1.51, 8.8, 1.04], [10.19, 8.43, 0.3], [9.67, 1.27, 2.08], [3.49, 8.66, 3.3], [7.0, 3.75, 11.27], [7.21, 0.97, 0.44], [1.6, 2.48, 8.0], [9.74, 9.99, 2.31], [9.89, 2.96, 11.65], [9.28, 11.51, 11.57], [4.17, 8.29, 10.98], [0.27, 0.49, 6.14], [0.81, 10.15, 3.61], [9.17, 5.57, 11.77], [10.89, 9.3, 5.13], [2.66, 3.4, 0.65], [4.91, 1.78, 2.63], [7.07, 9.52, 0.99], [5.35, 4.38, 1.07], [1.57, 7.63, 5.08], [11.58, 4.98, 7.01], [10.44, 4.35, 2.61], [1.53, 5.0, 3.04], [0.24, 4.18, 10.1], [9.77, 5.89, 5.18], [2.62, 0.26, 1.39], [0.87, 1.71, 11.15], [7.53, 3.11, 2.65], [11.49, 7.34, 2.73], [11.92, 11.4, 0.96], [11.75, 3.28, 5.11], [10.85, 1.64, 8.89], [4.04, 5.04, 10.35], [0.68, 2.1, 2.55], [4.65, 10.55, 2.58], [9.56, 2.56, 6.21], [4.41, 1.94, 11.5], [2.51, 11.08, 10.88], [10.7, 0.22, 4.04], [8.42, 6.87, 2.45], [7.24, 11.82, 3.23], [6.16, 6.53, 0.34], [9.65, 3.93, 9.06], [0.21, 5.54, 0.29]]}}, "density": {"method": "It's an input.", "g_per_cm3": 1.79}, "pressure": {"method": "The static pressure at that density, in r²SCAN+rVV10 by our DFT code.", "known_error": "It was within 1.5 GPa of VASP's in 19 films. It depends on the quench, and isn't a prediction of a deposited film's stress.", "gpa": -2.9}, "thermal_conductivity": {"method": "Calculated by the harmonic theory of Allen and Feldman, in r²SCAN+rVV10 without spin, by our plane-wave PAW DFT code. That relaxed the cell's atoms again at its volume, to 0.003 eV/Å, and found its force constants by perturbation theory, at 500 eV and the k-point (¼, ¼, ¼). They were interpolated to 4×4×4 wavevectors. The long-ranged forces of the Born charges are left out in this cell, where the filled and empty levels at that k-point, which may be a defect's, lie within 0.5 eV, and the levels there are smeared by 0.05 eV. A mode's diffusivity sums its couplings to the others by the heat flux, and we gave that sum's delta function a Gaussian's standard deviation of 1.8 meV, which is four spacings of the lower half of the modes. The modes have Bose–Einstein statistics, and the structure is frozen at every temperature. Anharmonicity, the long free paths of sound waves, any electrons' heat and a film's interfaces are left out.", "known_error": "It failed its check, and can read far too low. For 17 films of silicon nitride, silicon and carbon at room temperature, it gave a median 0.7 of the measured value, and 0.4 to 1.0 for eight in ten. It told them apart no better than one constant does. Hydrogenated silicon came out at a third of the measured value, and a bulk diamond-like carbon at under a tenth. Three carbon films read 0.8 to 1.5 at room temperature, and 0.4 to 0.9 at 100 K.", "cautions": ["Some of these results are doubtful; see the notes after them."], "at_300_k_w_per_m_k": 0.674, "along_x_y_and_z_at_300_k_w_per_m_k": [0.676, 0.952, 0.394], "by_temperature_w_per_m_k": {"100 K": 0.305, "150 K": 0.448, "200 K": 0.55, "250 K": 0.622, "300 K": 0.674, "400 K": 0.741, "500 K": 0.779, "600 K": 0.803}, "notes_on_the_results": {"cautions": ["In this cell, halving or doubling the Gaussian changes the value at 100 K by 18%."]}}, "notes_on_the_results": {"remarks": ["The cells that count have small voids, as 4% of their volume lies over 2.5 Å from any atom."]}, "run_times": ["r²SCAN+rVV10 relaxation, perturbation theory and Allen–Feldman sums in our DFT code (121 atoms): 1,577 s on 16 vCPUs (AMD EPYC)."]}